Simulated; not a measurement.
{"material": "amorphous Si₆₅Ca₃₅ oxynitride with 22% N", "family": "silicate glasses and oxynitrides", "design": {"base": "Si", "second": "Ca", "second_percent": 35, "third": null, "third_percent": 0, "fourth": null, "fourth_percent": 0, "nitrogen": 22}, "nominal_atomic_percent": {"Ca": 14.08, "N": 13.15, "O": 46.63, "Si": 26.14}, "method": "One cell of this glass, which learned potentials quenched from the melt and DFT then relaxed. One cell's values scatter about the glass's. Springs kept the hot anions from pairing. So fast a quench leaves more disorder than a real glass has, and the composition may really crystallise or unmix. VASP then calculated the cells in r²SCAN+rVV10 at one k-point, without spin. A cell counts as relaxed if no force is over 0.15 eV/Å. A learned potential proposes how the ions follow a strain or a field, and directions in which it slides are pinned. That can leave one cell's modulus a fifth too high. The moduli are Voigt's averages, an upper bound. Neighbours are counted within 1.32 times the cation's usual distance to its three nearest anions, and their means are over the cations. The mean bond length averages each kind of bond's median. The formation energy is from the elements' crystals and molecules, whose runs had their own cutoff and k-meshes, with no correction. The electrons' responses are plain r²SCAN's. The spectrum is of independent electrons on a finer mesh, with the empty bands raised by HSE06's shift. Tauc's line is fitted where α is 30,000 to 200,000 per cm, and no gap is given where it ends well below the cells' lowest transitions. The index is at 633 nm, from ε∞ in a finite field, with that spectrum's dispersion.", "check_against_measurements": {"summary": "Against measurements on dense films and bulk glasses of oxides and oxynitrides, this method's mean error, and its root-mean-square error in a change, were: density 1% low and 5% (45 cases); Young's modulus 18% low and 21% (29 cases); index 1% high and 3% (34 cases); dielectric constant κ 3% low and 37% (76 cases); Tauc gap 13% low and 23% (31 cases, and 1 with no value). Over amorphous materials of all sorts, they were 1% high and 2% for 50 bond lengths, and 1% high and 13% for 53 coordination numbers. No formation energy or thermal conductivity was compared.", "properties": {"density": {"bar": "met", "least_change_taken_as_resolved": "12%"}, "Young's modulus": {"bar": "missed, with an error in a change of 21% (23% among films), against a bar of 11% and 64% for predicting no change", "least_change_taken_as_resolved": "26%"}, "refractive index": {"bar": "missed, with an error in a change of 4.1% among films, against a bar of 3.5% and 19% for predicting no change", "least_change_taken_as_resolved": "7%"}, "dielectric constant κ": {"bar": "missed, with an error in a change of 37% (45% among films), against a bar of 15% and 90% for predicting no change", "least_change_taken_as_resolved": "45%"}, "Tauc gap": {"bar": "missed, with an error in a change of 23%, against a bar of 9% and 39% for predicting no change", "least_change_taken_as_resolved": "26%"}, "mean bond length": {"bar": "missed, with an error in a change of 2.7% among films, against a bar of 2% and 22% for predicting no change", "least_change_taken_as_resolved": "4%"}, "mean coordination number": {"bar": "missed, with an error in a change of 13% (15% among films), against a bar of 10% and 69% for predicting no change", "least_change_taken_as_resolved": "17%"}}}, "atoms_in_the_cell": {"Ca": 15, "N": 14, "O": 48, "Si": 27}, "density_g_per_cm3": 2.774, "youngs_modulus_gpa": 85.945, "mean_coordination": 4.786, "mean_bond_length_angstrom": 2.015, "formation_energy_ev_per_atom": -2.693, "static_dielectric_constant": 8.476, "refractive_index": 1.695, "tauc_gap_ev": 5.641, "bulk_modulus_gpa": 70.289, "shear_modulus_gpa": 33.153, "electronic_dielectric_constant": 2.818, "hse06_gap_between_levels_at_gamma_ev": 4.527, "failures": [], "structure_from_the_learned_potential": {"cubic_cell_side_angstrom": 11.197, "positions_angstrom": {"Ca": [[4.821, 3.697, 3.372], [0.887, 8.298, 4.254], [10.517, 1.439, 8.7], [7.059, 9.886, 1.641], [8.191, 6.448, 3.68], [5.809, 4.231, 9.491], [0.03, 8.42, 10.053], [5.074, 11.034, 10.126], [9.602, 7.827, 6.72], [5.275, 1.075, 6.964], [9.787, 4.835, 10.885], [3.111, 9.501, 1.693], [2.81, 0.314, 4.945], [2.503, 3.557, 0.271], [3.58, 7.242, 5.714]], "N": [[2.106, 7.532, 0.406], [6.955, 1.575, 5.552], [3.891, 5.64, 10.204], [7.431, 10.528, 3.797], [4.964, 5.799, 7.61], [0.217, 10.9, 10.289], [1.089, 6.453, 5.972], [0.371, 8.49, 7.767], [0.545, 4.069, 4.448], [0.514, 1.234, 4.287], [9.689, 5.615, 5.688], [10.191, 10.54, 4.635], [1.093, 6.112, 2.731], [7.781, 6.049, 7.855]], "O": [[6.871, 6.794, 10.289], [3.585, 5.411, 4.27], [8.306, 7.933, 1.95], [10.64, 7.302, 0.88], [2.777, 7.23, 7.966], [3.039, 1.604, 7.008], [0.701, 5.913, 8.69], [2.968, 10.68, 10.961], [6.083, 10.494, 8.055], [9.459, 9.694, 0.437], [9.851, 4.687, 2.475], [8.186, 9.922, 6.426], [8.657, 2.566, 1.621], [8.899, 8.251, 4.68], [2.942, 2.439, 3.997], [4.774, 8.015, 9.283], [10.989, 3.483, 9.495], [6.216, 8.092, 6.667], [6.664, 1.237, 0.453], [4.427, 2.559, 1.202], [1.057, 3.226, 2.258], [4.815, 7.64, 0.691], [9.683, 1.538, 6.36], [0.383, 0.012, 6.92], [9.516, 6.832, 9.772], [10.711, 0.41, 1.792], [7.84, 3.363, 10.427], [10.73, 9.183, 2.611], [9.184, 1.033, 10.827], [4.932, 10.975, 1.517], [6.952, 5.681, 5.624], [2.212, 10.32, 8.528], [2.045, 1.522, 9.561], [3.521, 5.574, 1.689], [8.196, 3.541, 6.803], [8.966, 2.892, 4.248], [1.599, 10.348, 3.191], [7.238, 4.474, 2.921], [6.009, 1.607, 3.059], [3.035, 7.783, 3.426], [2.181, 9.434, 5.963], [0.281, 3.958, 7.006], [6.413, 9.396, 10.793], [7.967, 8.575, 8.54], [4.572, 2.282, 9.014], [2.334, 3.778, 8.642], [0.713, 5.099, 0.364], [4.968, 11.196, 4.949]], "Si": [[8.564, 3.607, 2.856], [6.327, 6.458, 6.969], [4.048, 6.586, 8.791], [0.049, 10.891, 3.202], [10.287, 11.145, 0.292], [5.368, 1.318, 1.582], [1.37, 2.66, 3.872], [5.755, 7.987, 10.582], [8.34, 5.116, 6.484], [9.734, 8.493, 1.57], [0.914, 6.548, 1.049], [0.773, 4.282, 8.508], [10.792, 0.614, 5.572], [3.03, 2.286, 8.439], [3.539, 6.6, 0.351], [7.006, 9.372, 7.431], [6.379, 0.536, 4.349], [8.075, 7.063, 9.199], [8.377, 2.343, 5.678], [8.038, 2.111, 0.199], [1.31, 9.821, 7.264], [1.2, 7.012, 7.548], [8.593, 9.838, 4.763], [0.115, 5.047, 5.762], [2.842, 6.204, 3.105], [0.278, 4.588, 2.863], [1.849, 11.106, 9.929]]}}, "structure_relaxed_by_dft": {"cubic_cell_side_angstrom": 11.163, "positions_angstrom": {"Ca": [[4.831, 3.691, 3.4], [0.874, 8.284, 4.246], [10.494, 1.451, 8.669], [7.02, 9.859, 1.629], [8.146, 6.428, 3.656], [5.765, 4.192, 9.484], [0.056, 8.363, 10.034], [5.049, 11.008, 10.078], [9.568, 7.78, 6.704], [5.246, 1.075, 6.928], [9.738, 4.819, 10.881], [3.112, 9.479, 1.685], [2.814, 0.291, 4.895], [2.494, 3.537, 0.279], [3.577, 7.256, 5.706]], "N": [[2.087, 7.517, 0.406], [6.943, 1.552, 5.544], [3.864, 5.617, 10.183], [7.425, 10.485, 3.773], [4.944, 5.761, 7.593], [0.21, 10.84, 10.238], [1.074, 6.443, 5.951], [0.364, 8.482, 7.75], [0.566, 4.059, 4.428], [0.54, 1.23, 4.274], [9.652, 5.585, 5.641], [10.166, 10.524, 4.617], [1.091, 6.112, 2.749], [7.771, 6.038, 7.822]], "O": [[6.851, 6.766, 10.263], [3.591, 5.406, 4.283], [8.246, 7.912, 1.944], [10.585, 7.27, 0.897], [2.771, 7.214, 7.936], [3.012, 1.625, 6.947], [0.694, 5.915, 8.674], [2.958, 10.673, 10.937], [6.055, 10.467, 8.019], [9.411, 9.668, 0.43], [9.82, 4.672, 2.465], [8.17, 9.873, 6.399], [8.636, 2.551, 1.608], [8.917, 8.21, 4.655], [2.965, 2.425, 3.967], [4.756, 7.985, 9.256], [10.945, 3.489, 9.487], [6.191, 8.058, 6.642], [6.642, 1.219, 0.449], [4.419, 2.564, 1.195], [1.071, 3.211, 2.243], [4.8, 7.62, 0.7], [9.67, 1.538, 6.354], [0.397, 0.021, 6.912], [9.499, 6.81, 9.752], [10.686, 0.423, 1.77], [7.796, 3.354, 10.383], [10.68, 9.166, 2.602], [9.157, 1.034, 10.771], [4.908, 10.939, 1.533], [6.921, 5.65, 5.597], [2.242, 10.283, 8.502], [1.997, 1.521, 9.497], [3.503, 5.561, 1.698], [8.169, 3.525, 6.803], [8.944, 2.875, 4.239], [1.6, 10.306, 3.167], [7.206, 4.451, 2.905], [6.007, 1.605, 3.053], [3.039, 7.773, 3.428], [2.181, 9.401, 5.938], [0.268, 3.952, 6.993], [6.391, 9.381, 10.751], [7.939, 8.553, 8.521], [4.536, 2.255, 8.988], [2.326, 3.784, 8.612], [0.702, 5.074, 0.403], [4.965, 11.139, 4.928]], "Si": [[8.541, 3.588, 2.848], [6.301, 6.421, 6.948], [4.029, 6.555, 8.769], [0.05, 10.858, 3.181], [10.25, 11.107, 0.276], [5.351, 1.316, 1.582], [1.389, 2.655, 3.858], [5.739, 7.965, 10.554], [8.315, 5.093, 6.457], [9.68, 8.47, 1.566], [0.903, 6.536, 1.065], [0.762, 4.286, 8.494], [10.779, 0.621, 5.556], [3.001, 2.286, 8.393], [3.518, 6.583, 0.355], [6.983, 9.34, 7.403], [6.377, 0.523, 4.331], [8.057, 7.04, 9.174], [8.359, 2.332, 5.673], [8.01, 2.098, 0.188], [1.315, 9.796, 7.246], [1.195, 7.006, 7.523], [8.585, 9.796, 4.741], [0.111, 5.031, 5.737], [2.836, 6.191, 3.116], [0.288, 4.577, 2.841], [1.839, 11.072, 9.891]]}}, "run_times": ["melt and quench on the learned potential PET-MAD-S 1.6 (with VASP's single points, to correct its pressure), 6 runs (95 to 104 atoms): 3,961 to 4,555 s each on 4 vCPUs (Intel Xeon).", "r²SCAN+rVV10 relaxation in VASP, 6 runs (95 to 104 atoms): 195 to 723 s each on 16 vCPUs (AMD EPYC, Intel Xeon).", "r²SCAN response to a field in VASP, 4 runs (95 to 104 atoms): 1,001 to 1,743 s each on 16 vCPUs (AMD EPYC, Intel Xeon).", "r²SCAN+rVV10 force constants in VASP, 4 runs (95 to 104 atoms): 410 to 741 s each on 16 vCPUs (AMD EPYC, Intel Xeon).", "r²SCAN+rVV10 elastic constants in VASP, 5 runs (95 to 104 atoms): 809 to 1,059 s each on 16 vCPUs (AMD EPYC, Intel Xeon).", "HSE06 levels in VASP, 4 runs (95 to 104 atoms): 120 to 243 s each on 16 vCPUs (AMD EPYC, Intel Xeon).", "r²SCAN optical spectrum in VASP, 4 runs (95 to 104 atoms): 331 to 712 s each on 16 vCPUs (AMD EPYC, Intel Xeon).", "r²SCAN+rVV10 elastic constants in VASP, with no result: 905 s on 16 vCPUs (Intel Xeon)."]}